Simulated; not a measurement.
{"formula": "NiZnGa", "space_group": "Amm2", "property": "plasma frequency and Fermi velocity", "method": {"name": "r²SCAN", "program": "The DFT code and BoltzTraP2 26.3.1", "known_error": "In our tests on 28 metals, its plasma frequencies missed the measured ones by 13% in the median and were mostly too high, most of all in the magnets Fe and FeSn, at 1.7 and 2.6 times the measured."}, "notes": ["BoltzTraP2 interpolated the bands from 2670 irreducible k-points. The sums over the Fermi surface are at 300 K, without spin–orbit coupling. The plasma frequency is Drude's, unscreened. All electrons are taken to have one mean free path λ, which isn't calculated. Correlations that make electrons heavier are left out."], "values": {"plasma_frequency_eV": 6.29, "rms_fermi_velocity_1e5_m_per_s": 7.6, "resistivity_times_mean_free_path_1e-16_ohm_m2": 10.4, "lowest_plasma_frequency_eV": 5.26, "highest_plasma_frequency_eV": 6.82, "resistivity_times_mean_free_path_along_best_axis_1e-16_ohm_m2": 9.32, "resistivity_times_mean_free_path_along_worst_axis_1e-16_ohm_m2": 13.3}, "structure": {"cell": {"a": 4.139, "b": 5.159, "c": 8.287}, "sites": [["Ni", "4d", 0, 0.2458, 0], ["Zn", "2a", 0, 0, 0.2532], ["Zn", "2b", 0.5, 0, 0.4858], ["Ga", "2a", 0, 0, 0.7462], ["Ga", "2b", 0.5, 0, 0.0108]], "relaxed_in": "r²SCAN", "starting_structure": "a calculated one from the Alexandria database"}, "ground_state": {"method": "r²SCAN", "program": "dft", "energy_above_hull_meV_per_atom": 45, "magnetic_order": "none"}, "notes_on_the_results": {"notes": ["The plasma frequency is 6.82 eV along c, 6.68 along a and 5.26 along b, with a root mean square of 6.29. On their own k-mesh, these sums have 0.39 states per eV and atom at the Fermi level.", "The resistivity times λ is 9.32 × 10⁻¹⁶ Ω m² along c, 9.35 along a and 13.3 along b, with a harmonic mean of 10.4."]}, "run_times": {"this_property": ["r²SCAN single point with band energies, 4 runs (6 atoms, 504 k-points): from 23 s (bands at 138 k-points) to 39 s (bands at 320 k-points) on 4 vCPUs, summing to 2.0 min.", "r²SCAN single point with band energies, 4 runs (6 atoms, 504 k-points): from 14 s to 19 s (both of those: bands at 1,335 k-points) on 16 vCPUs (AMD EPYC), summing to 63 s.", "BoltzTraP2, band interpolation and Boltzmann transport, 4 runs (6 atoms, 4 bands): from 11 s (368 irreducible k-points) to 49 s (2,670 irreducible k-points) on 4 vCPUs (Intel Xeon), summing to 86 s.", "Together these used 31 vCPU-minutes."]}}